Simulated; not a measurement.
{"material": "amorphous Al₀.₉Lu₀.₁O₁.₅ on GaN", "family": "amorphous insulators on GaN and silicon carbide", "design": {"channel": "GaN", "host": "Al", "guest": "Lu", "share": 0.1, "nitrogen": 0}, "what": "one cell of amorphous Al₀.₉Lu₀.₁O₁.₅", "formula": "Al43Lu5O72", "method": "Quenched from the melt with the learned potential PET-MAD, which also gave the vibrations, and relaxed with its cell in r²SCAN (our DFT code). The gap with vibrations is from one snapshot, so its difference from the gap at rest is noisy. A gap is at Γ. It passes over one filled level for every 20 anions, and up to as many empty ones that are spread over fewer than ten atoms. Our DFT code is version 0.2.0, and VASP is version 6.6.1, in our patched build r10. PET-MAD gives forces in two ways, as the gradient of its energy and by a quicker direct prediction, which needn't agree with it. This cell was quenched with the gradient, and the glasses in the method's own check against measurements with the direct forces. The optical permittivity is from r²SCAN in VASP.", "check_against_measurements": {"summary": "Barriers for holes were compared with 18 photoemission values from three groups, mostly of simple oxides on GaN. A change of insulator within one group's values was 0.63 eV off, against 1.03 eV for predicting no change, but among the metal oxides alone it was hardly better than predicting no change. Barriers for electrons failed the same check (1.6 eV off, no better than no change), and oxynitrides, the interface's own dipole and the other properties are unchecked.", "properties": {"barrier for holes": {"bar": "missed, with an error in a change of 0.63 eV, where 0.5 was allowed and predicting no change gives 1.03", "least_change_taken_as_resolved": "0.65 eV"}}, "failed": {"barrier for electrons": "an error in a change of 1.63 eV, against a bar of 0.50 and 1.60 for predicting no change"}}, "known_limit": "Against 12 measured cases on GaN and SiC, ten of this method's conduction edges were within about 0.8 eV, as often high as low. MgO's was about 3 eV too low, and that of an oxide of Al and Ti 1.5 eV too high. So a change in the barrier for electrons between insulators was no better than predicting none.", "caveats": ["By our own rule, a cell is partly crystallised if its cations' strongest Bragg peak is over half a perfect crystal's. Glassy ones have 0.15 to 0.4 of it, and some lie between.", "The hybrid's gaps of these glasses can miss those of real films by about 2 eV either way. Silica's is 9.9 eV against a measured 8.9 (Afanas'ev and Stesmans, 2000), and MgO's barriers on GaN are 2.3 eV for holes and 0.1 for electrons, against a measured 1.2 and 2.8 (Supardan and colleagues, 2019)."], "quench_ps": 13.8, "partly_crystallised": false, "density_g_cm3": 3.847, "optical_permittivity_zz": 2.83, "gap_ev": {"r2scan": 4.368, "hse06": 5.466, "dielectric_dependent_pbe0": 7.24, "dielectric_dependent_pbe0_with_vibrations": 6.931}, "cations": {"Al": {"anions_around": 4.302, "median_bond_angstrom": 1.793}, "Lu": {"anions_around": 6.6, "median_bond_angstrom": 2.249}}, "largest_force_left_ev_angstrom": 0.034, "structure_from_learned_potential": {"lattice_angstrom": [[11.1, 0.0, 0.0], [0.0, 11.1, 0.0], [0.0, 0.0, 11.1]], "sites_fractional": [["O", 0.0734, 0.9748, 0.0401], ["Al", 0.0943, 0.8746, 0.74], ["Al", 0.0441, 0.7145, 0.1405], ["Al", 0.0274, 0.1092, 0.1126], ["Al", 0.1682, 0.1754, 0.69], ["O", 0.5085, 0.0973, 0.8193], ["O", 0.0929, 0.8, 0.267], ["O", 0.0067, 0.7777, 0.6406], ["O", 0.0033, 0.1814, 0.7165], ["Al", 0.7089, 0.8493, 0.0422], ["O", 0.668, 0.3903, 0.447], ["Al", 0.3776, 0.1714, 0.8741], ["O", 0.1467, 0.8137, 0.8826], ["O", 0.296, 0.5317, 0.9172], ["Al", 0.6649, 0.2873, 0.3265], ["Al", 0.1522, 0.6483, 0.8944], ["O", 0.5135, 0.2866, 0.2844], ["Al", 0.446, 0.8244, 0.1123], ["O", 0.0246, 0.2586, 0.451], ["Al", 0.6538, 0.9774, 0.25], ["O", 0.019, 0.1153, 0.2706], ["O", 0.1286, 0.4416, 0.1259], ["O", 0.6735, 0.1017, 0.1583], ["O", 0.8574, 0.9918, 0.5881], ["O", 0.294, 0.8789, 0.1132], ["O", 0.9906, 0.6193, 0.879], ["Al", 0.2313, 0.929, 0.9703], ["O", 0.361, 0.7663, 0.3216], ["Al", 0.8206, 0.4852, 0.2165], ["O", 0.4405, 0.677, 0.0599], ["O", 0.6116, 0.7214, 0.4307], ["O", 0.5838, 0.5292, 0.587], ["Al", 0.0294, 0.6864, 0.3841], ["O", 0.9315, 0.4222, 0.6412], ["O", 0.1677, 0.5943, 0.7313], ["O", 0.5565, 0.8976, 0.014], ["O", 0.93, 0.7652, 0.044], ["O", 0.7158, 0.3653, 0.2], ["Al", 0.2761, 0.2036, 0.0734], ["Al", 0.0773, 0.4814, 0.2722], ["O", 0.1242, 0.2222, 0.0688], ["O", 0.47, 0.2759, 0.571], ["Al", 0.3973, 0.3953, 0.304], ["Al", 0.4546, 0.5784, 0.6586], ["Al", 0.869, 0.8276, 0.5773], ["Lu", 0.9869, 0.3611, 0.0256], ["Al", 0.2398, 0.8559, 0.2665], ["Al", 0.9686, 0.3318, 0.7667], ["Al", 0.4858, 0.1173, 0.5599], ["O", 0.692, 0.9463, 0.404], ["O", 0.2262, 0.8288, 0.6566], ["O", 0.8517, 0.5149, 0.0643], ["O", 0.7779, 0.7287, 0.6602], ["Al", 0.0394, 0.3934, 0.5297], ["O", 0.7789, 0.1045, 0.8209], ["O", 0.3728, 0.6702, 0.5559], ["Al", 0.4603, 0.5792, 0.9372], ["Al", 0.5196, 0.9341, 0.8602], ["O", 0.3165, 0.1702, 0.2203], ["O", 0.3579, 0.454, 0.6744], ["O", 0.1608, 0.3573, 0.6281], ["O", 0.2724, 0.9864, 0.3489], ["Al", 0.4038, 0.0581, 0.2847], ["Al", 0.3171, 0.9401, 0.7081], ["O", 0.3644, 0.9009, 0.8547], ["Al", 0.8968, 0.0596, 0.7341], ["Al", 0.7586, 0.1278, 0.0173], ["O", 0.9772, 0.6111, 0.2431], ["O", 0.0347, 0.5145, 0.4313], ["O", 0.4305, 0.9744, 0.6077], ["O", 0.7262, 0.7313, 0.9434], ["Lu", 0.5501, 0.3335, 0.0881], ["O", 0.8856, 0.7628, 0.427], ["Al", 0.6691, 0.7124, 0.7857], ["O", 0.5782, 0.4704, 0.9551], ["Al", 0.229, 0.4319, 0.7782], ["Al", 0.7073, 0.4126, 0.8679], ["O", 0.9611, 0.9375, 0.8105], ["Lu", 0.9216, 0.603, 0.7052], ["Lu", 0.4834, 0.861, 0.4476], ["O", 0.2892, 0.0785, 0.9707], ["O", 0.9426, 0.3746, 0.2543], ["Al", 0.3154, 0.3255, 0.5691], ["O", 0.8988, 0.1842, 0.0611], ["Al", 0.7428, 0.0656, 0.4975], ["Al", 0.7436, 0.7455, 0.3419], ["O", 0.3966, 0.2687, 0.9936], ["Al", 0.2176, 0.6848, 0.609], ["O", 0.2286, 0.5574, 0.2786], ["Al", 0.6093, 0.5536, 0.4237], ["O", 0.3846, 0.4373, 0.1506], ["O", 0.7158, 0.8315, 0.2031], ["O", 0.8086, 0.9676, 0.0098], ["O", 0.2842, 0.2505, 0.7759], ["Al", 0.8516, 0.6316, 0.96], ["O", 0.4537, 0.5281, 0.3764], ["O", 0.6141, 0.8601, 0.7675], ["Al", 0.9265, 0.231, 0.33], ["O", 0.6431, 0.1257, 0.6074], ["O", 0.8575, 0.352, 0.8727], ["O", 0.2601, 0.163, 0.5566], ["O", 0.0919, 0.3838, 0.8541], ["Al", 0.6475, 0.1792, 0.7847], ["O", 0.7637, 0.562, 0.8192], ["O", 0.1715, 0.6882, 0.4607], ["Al", 0.3195, 0.6291, 0.3907], ["O", 0.737, 0.5852, 0.3118], ["O", 0.5112, 0.6395, 0.7943], ["Al", 0.6005, 0.3694, 0.5898], ["O", 0.6594, 0.2414, 0.9492], ["O", 0.1807, 0.0221, 0.7396], ["O", 0.6503, 0.3334, 0.7351], ["Al", 0.9506, 0.9045, 0.967], ["O", 0.2852, 0.344, 0.4077], ["Lu", 0.1871, 0.1677, 0.3773], ["Al", 0.2605, 0.5324, 0.1107], ["O", 0.7808, 0.1823, 0.3862], ["O", 0.1665, 0.66, 0.0574], ["O", 0.4956, 0.075, 0.4093], ["O", 0.4962, 0.932, 0.2366]]}, "structure_after_r2scan": {"lattice_angstrom": [[10.948, 0.083, 0.006], [0.083, 11.195, 0.202], [0.006, 0.202, 11.228]], "sites_fractional": [["O", 0.0745, 0.9798, 0.0377], ["Al", 0.096, 0.873, 0.7413], ["Al", 0.0416, 0.7226, 0.1437], ["Al", 0.0324, 0.1118, 0.1125], ["Al", 0.1628, 0.1675, 0.6916], ["O", 0.5071, 0.1048, 0.8191], ["O", 0.0933, 0.7987, 0.2703], ["O", 0.0092, 0.7834, 0.6417], ["O", 0.9993, 0.1831, 0.7141], ["Al", 0.717, 0.8493, 0.048], ["O", 0.6652, 0.3772, 0.4421], ["Al", 0.3727, 0.1783, 0.8695], ["O", 0.1517, 0.8169, 0.8845], ["O", 0.3007, 0.5542, 0.9338], ["Al", 0.6642, 0.2786, 0.3225], ["Al", 0.1593, 0.6532, 0.9022], ["O", 0.5107, 0.2864, 0.2813], ["Al", 0.4548, 0.8306, 0.109], ["O", 0.0232, 0.2592, 0.4472], ["Al", 0.6541, 0.9634, 0.266], ["O", 0.0297, 0.119, 0.2683], ["O", 0.1259, 0.4457, 0.1214], ["O", 0.6763, 0.096, 0.1902], ["O", 0.8645, 0.9921, 0.5808], ["O", 0.2983, 0.8796, 0.1129], ["O", 0.995, 0.6261, 0.8837], ["Al", 0.2354, 0.9316, 0.9684], ["O", 0.3575, 0.7625, 0.3299], ["Al", 0.8142, 0.4802, 0.212], ["O", 0.4664, 0.6889, 0.0563], ["O", 0.6136, 0.709, 0.4322], ["O", 0.5872, 0.5061, 0.5872], ["Al", 0.0313, 0.6774, 0.3833], ["O", 0.922, 0.4246, 0.6392], ["O", 0.1677, 0.5955, 0.7354], ["O", 0.5655, 0.9113, 0.0171], ["O", 0.9267, 0.7744, 0.0445], ["O", 0.714, 0.36, 0.1951], ["Al", 0.2773, 0.2024, 0.0684], ["Al", 0.0736, 0.4825, 0.2665], ["O", 0.1237, 0.2257, 0.0592], ["O", 0.46, 0.269, 0.5732], ["Al", 0.3963, 0.3964, 0.3031], ["Al", 0.4625, 0.5668, 0.6594], ["Al", 0.8697, 0.8288, 0.5708], ["Lu", 0.9836, 0.3655, 0.0221], ["Al", 0.2412, 0.8547, 0.2653], ["Al", 0.9537, 0.3289, 0.7647], ["Al", 0.4915, 0.1152, 0.5513], ["O", 0.6937, 0.9397, 0.4172], ["O", 0.2338, 0.8255, 0.6607], ["O", 0.849, 0.5199, 0.0634], ["O", 0.7801, 0.734, 0.66], ["Al", 0.0266, 0.3919, 0.524], ["O", 0.7721, 0.1068, 0.7967], ["O", 0.3829, 0.6701, 0.5591], ["Al", 0.4653, 0.5908, 0.9384], ["Al", 0.526, 0.9437, 0.8633], ["O", 0.3184, 0.1646, 0.213], ["O", 0.3534, 0.4525, 0.6736], ["O", 0.1556, 0.3703, 0.6156], ["O", 0.2693, 0.9827, 0.3452], ["Al", 0.4037, 0.0496, 0.281], ["Al", 0.3234, 0.9367, 0.7106], ["O", 0.3702, 0.9044, 0.8589], ["Al", 0.8939, 0.0583, 0.7241], ["Al", 0.7556, 0.1239, 0.0568], ["O", 0.9745, 0.6155, 0.2404], ["O", 0.0274, 0.5113, 0.4232], ["O", 0.4348, 0.9763, 0.6088], ["O", 0.7276, 0.74, 0.9425], ["Lu", 0.544, 0.3371, 0.0875], ["O", 0.8872, 0.7532, 0.4293], ["Al", 0.6719, 0.7217, 0.7847], ["O", 0.5804, 0.4725, 0.9524], ["Al", 0.2122, 0.4289, 0.757], ["Al", 0.7037, 0.4335, 0.8543], ["O", 0.9605, 0.9397, 0.8098], ["Lu", 0.9328, 0.6067, 0.7075], ["Lu", 0.4803, 0.8469, 0.4576], ["O", 0.2909, 0.0808, 0.9684], ["O", 0.9426, 0.3764, 0.249], ["Al", 0.308, 0.3238, 0.5635], ["O", 0.8969, 0.1883, 0.0743], ["Al", 0.7497, 0.0675, 0.4886], ["Al", 0.7473, 0.7283, 0.3437], ["O", 0.3916, 0.2753, 0.9851], ["Al", 0.2258, 0.684, 0.6126], ["O", 0.2252, 0.5573, 0.2776], ["Al", 0.6091, 0.5396, 0.4276], ["O", 0.3857, 0.4438, 0.1509], ["O", 0.721, 0.8256, 0.2097], ["O", 0.8083, 0.976, 0.0158], ["O", 0.2699, 0.2517, 0.7725], ["Al", 0.8542, 0.6394, 0.9611], ["O", 0.4503, 0.5228, 0.3796], ["O", 0.612, 0.866, 0.768], ["Al", 0.932, 0.232, 0.3233], ["O", 0.6489, 0.1513, 0.5741], ["O", 0.844, 0.3522, 0.8735], ["O", 0.2466, 0.1652, 0.5579], ["O", 0.0792, 0.3873, 0.8434], ["Al", 0.6468, 0.1891, 0.8212], ["O", 0.7693, 0.5743, 0.8194], ["O", 0.1715, 0.6739, 0.4691], ["Al", 0.3161, 0.623, 0.391], ["O", 0.7355, 0.5732, 0.3127], ["O", 0.5176, 0.6376, 0.7886], ["Al", 0.606, 0.3399, 0.588], ["O", 0.6521, 0.2158, 0.975], ["O", 0.1819, 0.0167, 0.7402], ["O", 0.6389, 0.3322, 0.7467], ["Al", 0.9507, 0.9138, 0.9657], ["O", 0.2831, 0.3394, 0.4018], ["Lu", 0.1907, 0.1655, 0.3775], ["Al", 0.2578, 0.5362, 0.1088], ["O", 0.7901, 0.1795, 0.3772], ["O", 0.1648, 0.6687, 0.064], ["O", 0.4902, 0.0684, 0.4053], ["O", 0.4976, 0.9226, 0.2395]]}, "run_times": ["r²SCAN and HSE06 on the channel's crystal in our DFT code (4 atoms): 11 s on 16 vCPUs (Intel Xeon).", "melt and quench of the insulator on the channel with PET-MAD, 10 runs (302 atoms): 907 to 1,875 s each on 16 vCPUs (AMD EPYC, Intel Xeon).", "r²SCAN relaxation of the stack in our DFT code, 10 runs (392 atoms): 325 to 729 s each on 16 vCPUs (AMD EPYC, Intel Xeon).", "melt, quench and vibrations of the glass with PET-MAD, on its energy's gradient, 6 runs (120 atoms): 2,595 to 2,861 s each on 4 vCPUs (Intel Xeon).", "r²SCAN relaxation of the glass in our DFT code, 6 runs (120 atoms): 81 to 451 s each on 16 vCPUs (AMD EPYC, Intel Xeon).", "levels of the glass in our DFT code, once with HSE06 and twice with dielectric-dependent PBE0, 6 runs (120 atoms): 191 to 364 s each on 16 vCPUs (AMD EPYC, Intel Xeon)."]}